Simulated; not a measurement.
{"formula": "MgMn2AuN", "space_group": "P4/mmm", "property": "Bader charges", "method": {"name": "r²SCAN, with Bader's analysis of the density", "program": "our DFT code", "known_error": "In our tests on over 100 crystals, our DFT code's and VASP's mean charges of an element differed by 0.01 e in the median, and by about 0.3 e at most, in perchlorates, where our DFT code's match a calculation with all the electrons."}, "notes": ["A Bader charge is not an oxidation state: in a salt it's usually smaller, and in an alloy it also counts how the atoms share the space.", "Our own script averages the atoms' charges, and gives any maximum of the density on a bond between two like atoms of a non-metal or metalloid to those atoms.", "Electrons between the atoms, as in an electride, count as an atom's unless the density has a maximum there.", "The values leave out spin–orbit coupling.", "The remaining notes are on the crystal's structure and ground state.", "r²SCAN can give a metal moments that are too large, or that the real one lacks, and can choose the wrong order.", "r²SCAN's large moments on Mn made several metals' volumes over 5% too large in our tests."], "values": {"mean_charges_e": {"Mg": 1.66, "Mn": 0.96, "Au": -1.72, "N": -1.86}, "mean_basin_volumes_Å3": {"Mg": 5.2, "Mn": 11.6, "Au": 28.3, "N": 12.4}}, "structure": {"cell": {"a": 4.015, "c": 4.28}, "sites": [["Mg", "1a", 0, 0, 0], ["Mn", "2e", 0, 0.5, 0.5], ["Au", "1c", 0.5, 0.5, 0], ["N", "1b", 0, 0, 0.5]], "relaxed_in": "r²SCAN", "starting_structure": "a calculated one from the Alexandria database"}, "ground_state": {"method": "r²SCAN", "program": "our DFT code", "energy_above_hull_meV_per_atom": 29, "magnetic_order": "antiferromagnetic"}, "run_times": {"this_property": ["Our DFT code, r²SCAN single point with Bader charges (5 atoms, 1,152 k-points, spin-polarised): 57 s on 4 vCPUs (Intel Xeon)."]}}